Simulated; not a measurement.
{"material": "amorphous Zn₆₄In₃₆ oxide", "nominal_atomic_percent": {"In": 16.51, "O": 54.13, "Zn": 29.36}, "how_its_cells_were_made": "The learned potential PET-MAD-S 1.6 cooled 6 melts of about 97 atoms (starting temperature 3000 to 3300 K) at 68 to 590 K/ps, with its pressure corrected to DFT's, to 45% of their starting temperature, and then to 300 K in a few ps. VASP, in r²SCAN+rVV10 without spin, then relaxed each glass's atoms and volume at 0 K. Springs kept the hot anions from pairing. So fast a quench leaves more disorder than a real glass has, and the composition may really crystallise or unmix.", "cell": "Number 2 of 6. One cell's values scatter about the glass's.", "atoms_in_the_cell": {"In": 16, "O": 53, "Zn": 29}, "structure": {"method": "A learned potential's quench, last relaxed in r²SCAN+rVV10 by our DFT code.", "cubic_cell_side_angstrom": 10.706, "positions_angstrom": {"In": [[6.74, 8.07, 3.23], [6.0, 1.95, 6.86], [6.33, 2.83, 3.53], [1.52, 1.29, 4.45], [0.99, 6.66, 5.72], [8.91, 1.01, 10.42], [4.14, 8.39, 1.23], [4.98, 0.51, 9.4], [7.77, 8.18, 0.25], [0.58, 3.94, 0.15], [0.09, 9.82, 7.25], [9.21, 1.89, 7.03], [6.64, 5.2, 5.45], [9.06, 5.9, 3.07], [8.63, 7.46, 6.57], [0.15, 8.63, 0.51]], "O": [[8.45, 9.46, 6.92], [4.58, 6.71, 10.7], [4.91, 7.03, 2.74], [10.55, 8.42, 5.61], [2.39, 1.78, 2.44], [10.46, 3.53, 6.72], [2.29, 7.43, 4.2], [4.56, 4.74, 8.48], [9.06, 9.83, 0.64], [0.6, 10.38, 3.21], [6.75, 4.6, 10.61], [1.45, 5.47, 9.51], [10.31, 7.62, 2.44], [5.6, 8.91, 4.79], [9.7, 4.59, 1.57], [10.59, 0.68, 5.84], [8.2, 9.89, 3.72], [4.55, 1.95, 0.15], [10.18, 6.25, 7.21], [7.08, 0.63, 9.5], [5.03, 3.9, 2.24], [7.65, 1.28, 5.57], [10.46, 2.0, 0.72], [7.53, 3.11, 7.72], [2.04, 7.68, 1.01], [5.61, 0.97, 3.08], [2.05, 10.54, 7.85], [1.78, 2.84, 9.37], [0.51, 8.52, 8.91], [1.36, 10.37, 0.01], [5.63, 10.48, 7.15], [2.03, 4.86, 1.53], [7.45, 5.78, 7.28], [2.22, 5.24, 6.67], [4.14, 9.47, 10.06], [7.49, 6.65, 1.78], [10.25, 2.3, 3.78], [7.66, 1.94, 1.52], [4.71, 5.91, 5.67], [9.99, 0.77, 8.61], [5.39, 3.32, 5.38], [6.32, 9.22, 1.46], [7.87, 6.92, 4.67], [3.6, 8.07, 7.75], [7.76, 4.26, 3.94], [9.44, 7.02, 10.45], [9.66, 4.15, 9.48], [4.31, 1.9, 8.03], [2.25, 3.3, 4.58], [0.15, 5.55, 4.14], [2.95, 10.53, 5.11], [3.57, 9.91, 2.46], [6.88, 8.09, 9.09]], "Zn": [[4.2, 7.33, 4.52], [3.66, 9.96, 6.87], [7.22, 9.81, 8.33], [7.04, 10.06, 5.57], [5.66, 5.66, 1.39], [0.02, 6.66, 9.03], [2.11, 9.25, 3.63], [1.32, 6.47, 2.57], [3.76, 6.17, 7.49], [6.11, 2.96, 0.64], [1.25, 1.01, 9.25], [2.36, 9.12, 9.24], [5.01, 7.85, 9.1], [9.33, 2.82, 2.2], [6.46, 4.67, 8.69], [1.02, 0.74, 1.55], [0.27, 3.79, 4.85], [3.99, 0.98, 1.73], [3.03, 3.61, 2.63], [3.6, 4.21, 5.58], [4.59, 10.42, 4.11], [9.06, 4.63, 7.72], [10.01, 8.97, 3.77], [2.78, 6.04, 0.04], [3.66, 3.25, 9.23], [9.24, 0.76, 4.36], [8.6, 5.21, 0.05], [1.18, 4.16, 7.96], [7.21, 0.1, 2.12]]}}, "density": {"method": "The volume that VASP's r²SCAN+rVV10 gave after the learned potential's quench.", "known_error": "It was 4% from the measured density (root mean square) in 45 oxide glasses and dense films.", "g_per_cm3": 6.2}, "thermal_conductivity": {"method": "Calculated by the harmonic theory of Allen and Feldman, in r²SCAN+rVV10 without spin, by our plane-wave PAW DFT code. That relaxed the cell's atoms again at its volume, to 0.003 eV/Å, and found its force constants by perturbation theory, at 500 eV and Γ. They were interpolated to 4×4×4 wavevectors, with the long-ranged forces of the Born charges. A mode's diffusivity sums its couplings to the others by the heat flux, and we gave that sum's delta function a Gaussian's standard deviation of 0.94 meV, which is four spacings of the lower half of the modes. The modes have Bose–Einstein statistics, and the structure is frozen at every temperature. Anharmonicity, the long free paths of sound waves, any electrons' heat and a film's interfaces are left out.", "known_error": "It usually reads low, and it failed its check on films. For about 55 bulk oxide glasses at room temperature, it gave a median 0.8 of the measured value, and 0.65 to 1.1 for eight in ten. About a quarter of those were measured as diffusivities, which we multiplied by our own heat capacities. For 19 oxide and nitride films the median was 0.8 too, but that range was 0.5 to 1.6, and it predicted the changes between one laboratory's films no better than assuming none. In–Zn and In–Ga–Zn oxides read 0.45 to 0.75, and no oxide of Hf or Zr could be checked. Other temperatures are nearly unchecked, and the cold values can be much lower still, as Si₃N₄'s was at 100 K.", "at_300_k_w_per_m_k": 0.798, "along_x_y_and_z_at_300_k_w_per_m_k": [0.813, 0.851, 0.729], "by_temperature_w_per_m_k": {"100 K": 0.476, "150 K": 0.61, "200 K": 0.699, "250 K": 0.758, "300 K": 0.798, "400 K": 0.845, "500 K": 0.87, "600 K": 0.885}}, "dielectric_response": {"method": "Perturbation theory in r²SCAN+rVV10 by our DFT code, on a shifted 2×2×2 mesh, with the ions' part from the harmonic modes at Γ. One soft mode can dominate that part in a cell.", "known_error": "These weren't themselves checked against measurements. In 356 oxide cells both constants were a median 2% above those of a method in VASP, whose static constant erred by about 25% against measured oxides. That one was 1.6 to 1.8 times too high for five of nine films with much La or Zr, and only 0.4 to 0.6 of the four highest measured constants, those of Nb₂O₅, SrTa₂O₆, LaLuO₃ and a bismuth borate.", "electronic_dielectric_constant": 4.55, "static_dielectric_constant": 14.3, "mean_born_charges_e": {"In": 3.17, "O": -2.12, "Zn": 2.13}}, "notes_on_the_results": {"remarks": ["1 of the 6 melts showed Bragg peaks at first, and ended amorphous only when cooled again, faster."]}, "run_times": ["r²SCAN+rVV10 relaxation, perturbation theory with a field and Allen–Feldman sums in our DFT code (98 atoms): 674 s on 16 vCPUs (AMD EPYC)."]}